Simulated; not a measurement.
{"formula": "YGaF6", "space_group": "C2/m", "property": "refractive index and optical absorption", "method": {"name": "r²SCAN+rVV10 by independent particles, moved to HSE06's gap, without excitons, local fields, phonons or spin–orbit coupling", "program": "dft", "known_error": "In our tests on 54 crystals with direct gaps over 1.2 eV, it missed the refractive index measured below the gap by 3% on average, while Abbe numbers were about a quarter too high, and absorption near the edge was often only half the measured."}, "notes": ["Local fields would lower the index and the absorption most for light polarised perpendicular to its layers. In our tests on four layered semiconductors, that index less the one within the layers was 0.2 to 0.6 too high, so a large birefringence may be half the real one, and a small one many times too small or of the wrong sign.", "The onsets rest on HSE06's gap, which is too narrow in such halides, and leave out excitons, which lower a real edge and so take back part of that error. In our tests on five, that gap lay from 1.5 eV under the measured edge of absorption to 0.3 above it.", "The remaining notes are on the crystal's structure and ground state.", "The gap of a halide in r²SCAN+rVV10 is typically 25 to 35% too narrow, by our tests."], "caution": "The crystal's structure or ground state is in some doubt; see the notes after the results.", "values": {"refractive_index_at_long_wavelengths": 1.49, "electronic_permittivity": 2.22, "refractive_index_at_589_nm": 1.5, "refractive_index_at_589_nm_by_polarisation": {"along b": 1.46, "at 21° from c": 1.5, "at 32° from a": 1.53}, "birefringence_at_long_wavelengths": 0.06, "birefringence_at_589_nm": 0.062, "abbe_number": 98, "onset_of_direct_absorption_at_1_per_μm_eV": 8.66, "onset_above_band_gap_eV": 0.14, "onset_of_direct_absorption_at_10_per_μm_eV": 9.59, "direct_absorption_at_589_nm_per_μm": 0, "efficiency_of_an_ideal_solar_cell_0.5_μm_thick_by_direct_absorption_percent": 0.0}, "structure": {"cell": {"a": 5.285, "b": 7.758, "c": 4.99, "beta": 101.28}, "sites": [["Y", "2a", 0, 0, 0], ["Ga", "2d", 0, 0.5, 0.5], ["F", "4i", 0.2274, 0, 0.6871], ["F", "8j", 0.1848, 0.3395, 0.7541]], "relaxed_in": "r²SCAN+rVV10", "starting_structure": "a calculated one from the Alexandria database"}, "ground_state": {"method": "r²SCAN+rVV10", "program": "dft", "energy_above_hull_meV_per_atom": 119, "magnetic_order": "none"}, "notes_on_the_results": {"notes": ["Every transition is moved up by 1.51 eV, which makes the least direct gap 8.60 eV, as in HSE06. The band gap in HSE06 is 8.52 eV, and without phonons nothing is absorbed between the two.", "The transition across r²SCAN+rVV10's least direct gap, at Γ, is allowed: its Kane energy 2|p|²/m is 1.70 eV, as a mean over polarisations.", "Some polarisation reaches 1 per μm at 8.60 eV, and at 9.26 eV all of them do, a spread of 0.66 eV. The first polarisation lies along b and the last at 35° from a, 90° apart.", "Up to 16 eV, the mean ε₂, smoothed by 0.1 eV, has peaks of 2.5 at 11.0 eV, 2.3 at 12.8 eV and 2.4 at 14.0 eV.", "The remaining notes are on the crystal's structure and ground state.", "Another structure of this formula, one from Alexandria in space group Fm-3m, lies 41 meV per atom below the crystal."]}, "run_times": {"this_property": ["HSE06 single point with band energies (8 atoms, 63 k-points, bands at 5 k-points): 10 s on 16 vCPUs (AMD EPYC).", "r²SCAN+rVV10 single point with independent-particle optics (8 atoms, 180 k-points, 64 bands, k·p interpolation between the k-points): 33 s on 4 vCPUs (Intel Xeon).", "r²SCAN+rVV10 single point with independent-particle optics (8 atoms, 180 k-points, 1 k-point for the optics, 23 empty bands): 14 s on 4 vCPUs (Intel Xeon).", "Together these used 5.8 vCPU-minutes."]}}